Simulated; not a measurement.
{"formula": "Rb2LiAlP2", "space_group": "Ibam", "property": "Bader charges", "method": {"name": "r²SCAN+rVV10, with Bader's analysis of the density", "program": "our DFT code", "known_error": "In our tests on over 100 crystals, our DFT code's and VASP's mean charges of an element differed by 0.01 e in the median, and by about 0.3 e at most, in perchlorates, where our DFT code's match a calculation with all the electrons."}, "notes": ["A Bader charge is not an oxidation state: in a salt it's usually smaller, and in an alloy it also counts how the atoms share the space.", "Our own script averages the atoms' charges, and gives any maximum of the density on a bond between two like atoms of a non-metal or metalloid to those atoms.", "The remaining notes are on the crystal's structure and ground state.", "The gap in r²SCAN+rVV10 is typically 20 to 30% too narrow, by our tests."], "values": {"mean_charges_e": {"Rb": 0.73, "Li": 0.87, "Al": 2.11, "P": -2.22}, "mean_basin_volumes_Å3": {"Rb": 28.1, "Li": 3.9, "Al": 6.5, "P": 39.9}}, "structure": {"cell": {"a": 6.224, "b": 15.324, "c": 6.141}, "sites": [["Rb", "8j", 0.2244, 0.1756, 0], ["Li", "4a", 0, 0, 0.25], ["Al", "4b", 0.5, 0, 0.25], ["P", "8j", 0.2193, 0.4161, 0]], "relaxed_in": "r²SCAN+rVV10", "starting_structure": "a calculated one, made by putting other elements into a structure from the Materials Project or the Crystallography Open Database and relaxing it with the learned potential PET-OMat"}, "ground_state": {"method": "r²SCAN+rVV10", "program": "our DFT code", "energy_above_hull_meV_per_atom": 0, "magnetic_order": "none"}, "run_times": {"this_property": ["Our DFT code, r²SCAN+rVV10 single point with Bader charges (12 atoms, 147 k-points): 51 s on 4 vCPUs (Intel Xeon)."]}}